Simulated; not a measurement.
{"formula": "Ac2MgMnS6", "space_group": "P2_1/c", "property": "relaxed structure and formation energy", "method": {"name": "r²SCAN", "program": "dft", "known_error": "On compounds other than oxides and halides in our tests, it missed measured formation enthalpies by 0.06 eV per atom and volumes by 1.6% on average."}, "notes": ["A learned potential took the relaxation's first steps, and DFT finished it. No distortion of lower symmetry was looked for, except any that an order of spins or orbitals brings, so the crystal may be unstable against one.", "The values with spin–orbit coupling rest on a further run, with no atom moved and the spins started along c. All the others leave it out.", "The hull is built from a list of measured and predicted phases of these elements, in the same method. Most of those were relaxed by a learned potential and then loosely by DFT, which in a few left the potential's cell as it was.", "In our tests the cohesive energies of 22 transition metals missed by 0.4 eV per atom on average, and a compound carries its elements' errors in proportion.", "A label such as S1 counts that element's sites, in the structure's order.", "Our list of phases has no other structure of this formula, so none was compared.", "Actinium has no stable isotope, so this crystal is radioactive.", "r²SCAN can choose the wrong magnetic order, or give one to a crystal that really has none."], "caution": "Some of these results are doubtful; see the notes after them.", "values": {"formation_energy_eV_per_atom": -1.812, "energy_above_hull_meV_per_atom": 52, "cohesive_energy_eV_per_atom": 4.78, "band_gap_eV": 0.46, "gap_is_direct": true, "least_direct_gap_eV": 0.46, "density_g_per_cm3": 5.43, "volume_Å3_per_atom": 22.19, "magnetic_order": "ferromagnetic", "kind_of_order_is_decided_in_this_method": true, "net_moment_μB_per_formula_unit": 3.0, "formation_energy_with_spin_orbit_eV_per_atom": -1.809, "band_gap_with_spin_orbit_eV": 0.4, "dimensions_of_bonding": 3, "is_polar": false, "nearest_neighbours_Å": {"Mn–S": 2.36, "Mg–S": 2.53, "Ac–S": 2.99}, "neighbours": {"Mg": "6 S (2 at 2.53, 2 at 2.58 and 2 at 2.61 Å) [MgS₆ octahedron]", "Mn": "6 S (2 at 2.36, 2 at 2.38 and 2 at 2.41 Å) [MnS₆ octahedron]", "Ac": "8 S at 2.99 to 3.26 Å [1 more S at 3.74 Å]", "S1": "1 Mn at 2.36 Å, 1 Mg at 2.53 Å and 2 Ac at 2.99 and 3.00 Å", "S2": "1 Mn at 2.38 Å, 1 Mg at 2.61 Å and 3 Ac (1 at 3.00, 1 at 3.14 and 1 at 3.26 Å)", "S3": "1 Mn at 2.41 Å, 1 Mg at 2.58 Å and 3 Ac (1 at 3.05, 1 at 3.14 and 1 at 3.23 Å)"}, "shortest_distances_of_other_pairs_Å": {"Mn–Ac": 3.79, "Mg–Ac": 3.79}, "lowest_mixture_of_other_formulas": [{"formula": "AcS2", "space_group": "Pnma", "share_of_atoms": 0.6, "formation_energy_eV_per_atom": -2.175, "structure_is_by_analogy": true}, {"formula": "MgS", "space_group": "Fm-3m", "share_of_atoms": 0.2, "formation_energy_eV_per_atom": -1.677, "structure_is_from": "the Materials Project"}, {"formula": "MnS", "space_group": "F-43m", "share_of_atoms": 0.2, "formation_energy_eV_per_atom": -1.12, "structure_is_from": "the Materials Project"}], "energy_above_that_mixture_meV_per_atom": 52}, "structure": {"cell": {"a": 6.627, "b": 7.015, "c": 11.608, "beta": 124.66}, "sites": [["Mg", "2a", 0, 0, 0], ["Mn", "2d", 0.5, 0, 0.5], ["Ac", "4e", 0.273, 0.0802, 0.75], ["S", "4e", 0.1794, 0.005, 0.2597], ["S", "4e", 0.2476, 0.6889, 0.0409], ["S", "4e", 0.3553, 0.2095, 0.0413]], "relaxed_in": "r²SCAN", "before_relaxation": {"source": "a calculated one from the Alexandria database", "space_group": "P2_1/c", "cell": {"a": 6.591, "b": 7.067, "c": 11.569, "beta": 124.46}, "sites": [["Mg", "2a", 0, 0, 0], ["Mn", "2d", 0.5, 0, 0.5], ["Ac", "4e", 0.2765, 0.0852, 0.7503], ["S", "4e", 0.1783, 0.0052, 0.2603], ["S", "4e", 0.2452, 0.6862, 0.0411], ["S", "4e", 0.3591, 0.2081, 0.042]]}}, "notes_on_the_results": {"notes": ["Through its 6 S, Mg shares faces with 2 Ac, edges with 4 Ac, and corners with 6 Mn and 2 Ac. Through its 6 S, Mn shares faces with 2 Ac, edges with 4 Ac, and corners with 6 Mg and 2 Ac. Through its 8 S, Ac shares faces with 1 Mg and 1 Mn, edges with 2 Mg, 2 Mn and 4 Ac, and corners with 1 Mg, 1 Mn and 6 Ac.", "The formation energy is relative to hcp Mg, antiferromagnetic δ-Mn (lower in r²SCAN than its usual form), fcc Ac and orthorhombic S₈.", "The MnS in the mixture lies 45 meV per atom below its usual form, which is in space group Fm-3m (COD 9008675).", "The band gap is direct, at Γ. Both edges of the gap belong to the majority spin.", "Without a U, the gap in r²SCAN of a compound with moments on an open d shell can be several times too narrow."]}, "run_times": {"relaxation_and_ground_state": ["The learned potential PET-OMat, first guess at the structure, which DFT may not use (20 atoms): 8 s on 4 vCPUs (Intel Xeon).", "r²SCAN single point (20 atoms, 24 k-points, spin-polarised): 4.4 min on 4 vCPUs (Intel Xeon).", "r²SCAN single point, 18 runs (spin-polarised): from 20 s (20 atoms, 36 k-points, light settings) to 3.0 min (80 atoms, 8 k-points, light settings) on 16 vCPUs, summing to 19 min.", "r²SCAN relaxation (20 atoms, 54 k-points, spin-polarised, 6 steps): 3.3 min on 16 vCPUs (Intel Xeon).", "r²SCAN single point with band energies, 3 runs (20 atoms, spin-polarised): from 69 s (36 k-points, bands at 17 k-points) to 3.3 min (96 k-points, bands at 102 k-points) on 16 vCPUs (Intel Xeon), summing to 5.7 min.", "r²SCAN+SOC single point with band energies (20 atoms, 36 k-points, bands at 17 k-points): 5.8 min on 16 vCPUs (Intel Xeon).", "Together these used 9.4 vCPU-hours."]}}